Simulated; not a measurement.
{"formula": "Rb3KMg2H8", "space_group": "P-3m1", "property": "orbital make-up of the electronic states", "method": {"name": "r²SCAN, with Löwdin's projections of the states", "program": "our DFT code", "known_error": "In our tests on 61 crystals, our DFT code and VASP agreed within 0.05 eV on a centre and 1 point on a share nine times in ten, but another choice of orbitals often changes a share by 10 to 60% of itself, and typically moves a centre by 0.1 eV, or by 0.3 for an early metal's d and 0.7 for a metal's p."}, "notes": ["Our DFT code projects the states on free atoms' orbitals, made orthogonal by Löwdin's method, and our own script averages over energy, so counts and shares are approximate.", "A shell's centre is the mean energy of the middle 80% of its filled states, over all its element's atoms, and its marks are the means around their 10% and 90% points. Its count includes its share of the bonds, so a formally empty shell has one too.", "Energies are from the valence-band top, and states are counted down to −12 eV, or −17 for Rb 4p and K 3p. A shell may have gaps between its marks, so its centre is a mean and needn't be a level. Weight in a distant band can pull a mark far out, and the centre too.", "The shares of the highest filled and the lowest empty state are means over any states that are degenerate with them. Those within 0.3 eV can differ, since a flatter band nearby can outweigh that state.", "These states are calculated without spin–orbit coupling, which would split Rb 4p.", "The remaining notes are on the crystal's structure and ground state.", "The gap in r²SCAN is typically 20 to 30% too narrow, by our tests."], "caution": "Some of these results are doubtful; see the notes after them.", "values": {"filled_shells": {"Rb 4p": {"electrons_per_atom": 6.0, "centre_eV": -10.06, "lower_mark_eV": -10.2, "upper_mark_eV": -10.0}, "K 3p": {"electrons_per_atom": 6.0, "centre_eV": -12.4, "lower_mark_eV": -12.4, "upper_mark_eV": -12.4}, "H 1s": {"electrons_per_atom": 1.6, "centre_eV": -0.72, "lower_mark_eV": -2.4, "upper_mark_eV": -0.2}}, "shares_within_0.3_eV_of_the_valence_band_top_percent": {"H 1s": 93, "the rest": 7}, "shares_within_0.3_eV_of_the_conduction_band_bottom_percent": {"H 1s": 3, "the rest": 97}, "shares_of_the_highest_filled_state_percent": {"H 1s": 92, "the rest": 8}, "shares_of_the_lowest_empty_state_percent": {"the rest": 100}}, "structure": {"cell": {"a": 6.377, "c": 8.082}, "sites": [["Rb", "1a", 0, 0, 0], ["Rb", "2d", "1/3", "2/3", 0.3467], ["K", "1b", 0, 0, 0.5], ["Mg", "2d", "1/3", "2/3", 0.7958], ["H", "2d", "1/3", "2/3", 0.0186], ["H", "6i", 0.181, 0.819, 0.6995]], "relaxed_in": "r²SCAN", "starting_structure": "a calculated one from the Alexandria database"}, "ground_state": {"method": "r²SCAN", "program": "our DFT code", "energy_above_hull_meV_per_atom": 42, "magnetic_order": "none"}, "notes_on_the_results": {"notes": ["The highest energy at which Rb 4p holds most of the states is −9.94 eV, and the next band begins 6.80 eV above that. The highest energy at which K 3p holds most of the states is −12.34 eV, and the next band begins 2.10 eV above that.", "The rest of the states lies in shells that aren't named, such as most elements' outer s, or in no orbital, as between the atoms. At the conduction-band bottom it is so large that the named shells are a poor description. Most metals' empty p shells aren't projected on, so their neighbours' counts and shares take in part of that weight."]}, "run_times": {"this_property": ["Our DFT code, r²SCAN single point with density of states (14 atoms, 75 k-points, 700-point k-mesh for the density of states): 5 s on 16 vCPUs (AMD EPYC)."]}}